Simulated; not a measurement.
{"formula": "La6NiRuIn2", "space_group": "R-3", "property": "Bader charges", "method": {"name": "r²SCAN, with Bader's analysis of the density", "program": "our DFT code", "known_error": "In our tests on over 100 crystals, our DFT code's and VASP's mean charges of an element differed by 0.01 e in the median, and by about 0.3 e at most, in perchlorates, where our DFT code's match a calculation with all the electrons."}, "notes": ["A Bader charge is not an oxidation state: in a salt it's usually smaller, and in an alloy it also counts how the atoms share the space.", "Our own script averages the atoms' charges, and gives any maximum of the density on a bond between two like atoms of a non-metal or metalloid to those atoms.", "Electrons between the atoms, as in an electride, count as an atom's unless the density has a maximum there."], "values": {"mean_charges_e": {"La": 1.13, "Ni": -1.38, "Ru": -1.6, "In": -1.88}, "mean_basin_volumes_Å3": {"La": 27.7, "Ni": 22.7, "Ru": 26.8, "In": 51.2}}, "structure": {"cell": {"a": 7.726, "c": 18.456}, "sites": [["La", "18f", 0.0008, 0.439, 0.2502], ["Ni", "3a", 0, 0, 0], ["Ru", "3b", 0, 0, 0.5], ["In", "6c", 0, 0, 0.2479]], "relaxed_in": "r²SCAN", "starting_structure": "a calculated one from the Alexandria database"}, "ground_state": {"method": "r²SCAN", "program": "our DFT code", "energy_above_hull_meV_per_atom": 66, "magnetic_order": "none"}, "notes_on_the_results": {"notes": ["The remaining notes are on the crystal's structure and ground state.", "The crystal's relaxation began in space group P-1 with 10 atoms in the primitive cell, and ended within 0.03 Å of the higher symmetry of space group R-3."]}, "run_times": {"this_property": ["Our DFT code, r²SCAN single point with Bader charges (10 atoms, 7×7×7 k-mesh): 54 s on 16 vCPUs (Intel Xeon)."]}}